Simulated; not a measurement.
{"formula": "Ti2Ru3As2", "space_group": "R3m", "property": "Seebeck coefficient against doping and temperature", "of": {"carriers": "holes"}, "method": {"name": "Boltzmann equation at a constant relaxation time, on HSE06's bands with spin–orbit coupling, as our own script fitted them to its levels and r²SCAN's", "program": "The DFT code and BoltzTraP2 26.3.1", "known_error": "In our tests on 16 doped crystals with gaps under 1 eV in r²SCAN, it missed 66 measured coefficients by 20 μV/K in the median, and nine in ten by under 70."}, "notes": ["BoltzTraP2 interpolated the bands from 210 k-points that symmetry leaves distinct, and misses further points near the edges by about 1 meV.", "Each mass is that of one parabolic band with as many holes and the same conductivity or Seebeck coefficient. Those are of the holes alone, and count the undoped crystal's own among them.", "The values without an axis are for grains of all orientations side by side.", "While one sign of carrier conducts, the coefficient depends on how the relaxation time changes with energy, and not on its length. The second set of values has scattering in proportion to the density of states, which in doped crystals missed measurements by more, nearly always falling short, and sometimes had the wrong sign.", "Doping only moves the Fermi level in the static crystal's bands, which is crude at 10²¹ per cm³. Phonon drag and polarons are left out, and whether the crystal can be so doped or so heated isn't calculated."], "caution": "Some of these results are doubtful; see the notes after them.", "values": {"net_doping_per_cm3": [1e+18, 1e+19, 1e+20, 1e+21], "seebeck_coefficient_microvolt_per_K": {"300 K": [428, 244, 117, 37], "600 K": [567, 373, 199, 72], "900 K": [473, 441, 255, 103]}, "seebeck_coefficient_with_scattering_by_density_of_states_microvolt_per_K": {"300 K": [329, 149, 55, 9], "600 K": [458, 266, 116, 28], "900 K": [446, 340, 167, 48]}, "seebeck_coefficient_by_axis_microvolt_per_K": {"a": {"300 K": [421, 238, 114, 38], "600 K": [563, 369, 197, 74], "900 K": [504, 440, 255, 105]}, "c": {"300 K": [453, 268, 125, 34], "600 K": [582, 386, 205, 68], "900 K": [389, 444, 257, 98]}}, "conductivity_over_relaxation_time_1e18_per_ohm_m_s": {"300 K": [0.059, 0.57, 5.1, 46], "600 K": [0.053, 0.52, 5.1, 45], "900 K": [0.068, 0.5, 4.9, 43]}, "conductivity_over_relaxation_time_by_axis_1e18_per_ohm_m_s": {"a": {"300 K": [0.071, 0.68, 5.7, 51], "600 K": [0.06, 0.6, 5.7, 50], "900 K": [0.075, 0.56, 5.5, 48]}, "c": {"300 K": [0.035, 0.36, 3.8, 35], "600 K": [0.037, 0.37, 3.8, 34], "900 K": [0.054, 0.37, 3.7, 32]}}, "undoped_seebeck_coefficient_microvolt_per_K": {"600 K": 74, "900 K": 132}, "undoped_seebeck_coefficient_with_scattering_by_density_of_states_microvolt_per_K": {"600 K": 275, "900 K": 274}, "undoped_seebeck_coefficient_by_axis_microvolt_per_K": {"a": {"600 K": 212, "900 K": 219}, "c": {"600 K": -211, "900 K": -58}}, "undoped_conductivity_over_relaxation_time_1e18_per_ohm_m_s": {"600 K": 0.0011, "900 K": 0.042}, "undoped_conductivity_over_relaxation_time_by_axis_1e18_per_ohm_m_s": {"a": {"600 K": 0.0012, "900 K": 0.043}, "c": {"600 K": 0.0011, "900 K": 0.04}}, "undoped_carriers_of_each_sign_per_cm3": {"600 K": 1.2e+16, "900 K": 5.2e+17}, "fermi_level_below_the_valence_band_top_eV": {"300 K": [-0.06, 0.01, 0.11, 0.36], "600 K": [-0.19, -0.06, 0.08, 0.34], "900 K": [-0.33, -0.17, 0.03, 0.32]}, "conductivity_mass_in_electron_masses": {"300 K": [0.48, 0.5, 0.55, 0.62], "600 K": [0.54, 0.54, 0.56, 0.63], "900 K": [0.57, 0.57, 0.58, 0.65]}, "seebeck_mass_in_electron_masses": {"300 K": [0.6, 0.65, 0.94, 1.2], "600 K": [0.89, 0.91, 1.0, 1.2], "900 K": [1.0, 1.0, 1.1, 1.2]}, "highest_power_factor_over_relaxation_time_1e10_W_per_m_K2_s": {"300 K": 8.4, "600 K": 26, "900 K": 47}, "doping_at_that_power_factor_per_cm3": {"300 K": 3e+20, "600 K": 4e+20, "900 K": 6e+20}, "seebeck_coefficient_at_that_power_factor_microvolt_per_K": {"300 K": 81, "600 K": 117, "900 K": 128}, "with_a_coefficient_of_at_least_100_microvolt_per_K": {"highest_power_factor_over_relaxation_time_1e10_W_per_m_K2_s": {"300 K": 7.8}, "doping_at_that_power_factor_per_cm3": {"300 K": 2e+20}, "seebeck_coefficient_at_that_power_factor_microvolt_per_K": {"300 K": 101}}, "gap_of_these_bands_eV": 0.86}, "structure": {"cell": {"a": 4.211, "c": 20.565}, "sites": [["Ti", "3a", 0, 0, 0], ["Ti", "3a", 0, 0, 0.4889], ["Ru", "3a", 0, 0, 0.1227], ["Ru", "3a", 0, 0, 0.6173], ["Ru", "3a", 0, 0, 0.8719], ["As", "3a", 0, 0, 0.2523], ["As", "3a", 0, 0, 0.7403]], "relaxed_in": "r²SCAN", "starting_structure": "a calculated one from the Open Quantum Materials Database"}, "ground_state": {"method": "r²SCAN", "program": "dft", "energy_above_hull_meV_per_atom": 29, "magnetic_order": "none"}, "notes_on_the_results": {"notes": ["The bands are r²SCAN's, corrected by a fit to HSE06's own levels at 49 k-points. Near the edges the fit misses a point that is left out of it by about 5 meV, on average.", "The bands have a gap of 0.86 eV, against a gap of 0.53 eV in r²SCAN with spin–orbit coupling. HSE06 was made self-consistent on a thin k-mesh, which can widen a narrow gap by about 0.05 eV.", "Within 0.3 eV of their top, the valence bands have maxima at Γ (one valley), at Γ (one valley, 0.05 eV lower) and at Γ (one valley, 0.14 eV lower).", "The undoped crystal's own electrons and holes change the coefficient by 10 μV/K or more up to 10¹⁸ per cm³ at 900 K, and the second set's often at heavier doping and lower temperature too. Those values hang on the gap, and on giving electrons and holes the same relaxation time.", "The undoped values hang on the gap, and the coefficient above all on the assumption that electrons and holes have the same relaxation time. At 600 K they hold only for a perfect crystal, since a real one's defects can outnumber so few carriers. At 300 K the gap is too wide for the sums to give them.", "The highest power factor is sought among the dopings of 10¹⁷ to 10²¹ per cm³ that give the coefficient the carriers' own sign, and leave the Fermi level within 0.5 eV of the gap. At 300 K its coefficient is under 100 μV/K in size, so the carriers' own conduction of heat would leave a poor thermoelectric.", "The remaining notes are on the crystal's structure and ground state.", "At its size, the gap in r²SCAN is typically 20 to 40% too narrow, by our tests, and can be under half the real one."]}, "run_times": {"this_property": ["r²SCAN+SOC single point with band energies, 4 runs (7 atoms, 196 k-points): from 10 s (bands at 72 k-points) to 24 s (bands at 122 k-points) on 16 vCPUs (AMD EPYC), summing to 61 s.", "r²SCAN+SOC single point with band energies, 2 runs (7 atoms, 196 k-points): 15 s (bands at 8 k-points) and 24 s (bands at 4 k-points) on 4 vCPUs.", "Gaussian-process model of a hybrid's correction to the bands, 3 runs: 2 s each on 4 vCPUs (Intel Xeon), summing to 6 s.", "HSE06+SOC single point with band energies, 2 runs (7 atoms, 32 k-points, light settings): 1.7 min (bands at 23 k-points) and 2.5 min (bands at 18 k-points) on 16 vCPUs.", "BoltzTraP2, band interpolation and Boltzmann transport (7 atoms, 18 bands, 210 irreducible k-points): 10 s on 4 vCPUs (Intel Xeon).", "BoltzTraP2, band interpolation and search for valleys (7 atoms, 18 bands, 210 irreducible k-points): 4 s on 4 vCPUs (Intel Xeon).", "Together these used 87 vCPU-minutes."]}}